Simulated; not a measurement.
{"formula": "ZnInGaO4", "crystal": "ordered InGaZnO4", "space_group": "R3m", "property": "how much a point defect lowers the lattice thermal conductivity", "of": {"defect": "Rh on In's site", "site": "3a (0, 0, 0.2153)", "charge": 0, "unpaired_electrons": 0, "guest's_distance_from_that_site_in_r²SCAN_Å": 0.01, "masses_amu": {"Rh": 102.9, "In": 114.8}, "1e20_per_cm3_as_percent_of_the_atoms": 0.12}, "series": ["Defects on In's site in ordered InGaZnO4, at a charge of 0, as scatterers of heat", "Rh on In's site in ordered InGaZnO4, at each charge, as a scatterer of heat", "Rh on In's site in different crystals, at a charge of 0, as a scatterer of heat"], "method": {"programs": "VASP 6.6.1 for the forces, phono3py 4.13 for three-phonon scattering and the Boltzmann equation, FourPhonon 1.3 for four-phonon scattering, and our own scripts for the sum over the three lowest branches, isotope scattering (by Tamura's formula), relaxations, force constants and T-matrix", "steps": ["The defect's spin and starting structure were taken from a separate search of ours in VASP, among several structures. By that search's energies in r²SCAN, set against HSE06's band edges, this is its stable charge for Fermi levels from 1.37 to 3.03 eV above the valence-band top, in a gap of 3.03 eV.", "It was relaxed in r²SCAN in supercells of 63 and 175 sites, and from r²SCAN's structure in HSE06 and in PBEsol in 63, each at that method's own lattice constants. Its distances and stretching constants are given for the large supercell in r²SCAN, and for the small one in the other two.", "In each of those, force constants were calculated for the guest and its first neighbours, and for any far-moved or spin-bearing atoms and their neighbours, by moves of ±0.02 Å, with symmetry used for equivalent atoms. In r²SCAN's small supercell that was done for the nearest 14 atoms, out to about the second neighbours, and every method takes the outer ones' part from there. HSE06 and PBEsol take the change from the small supercell to the large one from r²SCAN. Further out, to about 9 Å, the change in the force constants comes from the defect's strain and the pure crystal's third-order constants.", "Each phonon's rate of scattering is the T-matrix's, which holds to all orders for one defect in an endless crystal (after Mingo and others, 2010). It's averaged over the defect's orientations, multiplied by the concentration, and added to the phonon's other rates. A rate that is given for a frequency is a weighted mean over the phonons within about 12% of it, each scaled to it as the fourth power (or within about 20% and as the square, for the pure crystal's). So near a sharp resonance it can be far from the rate at that very frequency. Mass and bonds interfere, so their separate parts don't add up to the whole. A resonance here is a frequency at which one scattering channel's phase shift rises through an odd multiple of π/2, where that channel scatters as strongly as it can. It may be sharp or very broad, and is counted only if the shift goes on by at least 0.1π before it falls back. The shifts are found with the crystal's spectrum smoothed over about 0.2% of its highest frequency, so a resonance that needs a sharper feature of that spectrum, such as a flat band's edge, isn't counted. In 200 tests on coarser grids of frequencies and wavevectors, 96% gave the same result within 3%. In the others the lowest resonance moved by up to 60%, or was found on only one grid.", "The pure crystal was relaxed in each method, at 0 K and with no thermal expansion. HSE06's was relaxed in r²SCAN with the hybrid's change in the forces and stress added, as found in a supercell of 63 atoms.", "Its harmonic force constants come from moving each atom by ±0.02 Å, in r²SCAN in a supercell of 224 atoms. HSE06's and PBEsol's are those, plus the method's own difference from r²SCAN in 63 atoms. Each supercell has one k-point, away from Γ, and a cutoff of 420 eV. The dipoles' long-range part has VASP's Born charges in PBEsol, and the electronic permittivity in r²SCAN from our DFT code. It's multiplied by 1.07 in HSE06 and 0.89 in PBEsol, as fitted to their distant force constants.", "Its third- and fourth-order constants were fitted to the forces in small, randomly shaken supercells, in r²SCAN and in PBEsol. HSE06 has no fit of its own. It takes r²SCAN's, with the third order multiplied by 0.97, the ratio of the two methods' cubic forces in one shaken supercell.", "The conductivity is the lattice's alone, with three-phonon, four-phonon and natural isotope scattering, and is a mean over directions unless one is named. Relaxation times were summed over a mesh of 4,761 wavevectors, except in the three lowest branches, which our own script summed over 6,000 distinct ones that crowd towards Γ. There the three- and four-phonon rates are interpolated, with the three-phonon ones near Γ calculated on meshes two and four times as fine. For longer waves than were calculated, both are taken to fall as the square of the frequency. What the full solution of the Boltzmann equation adds to the relaxation times' result was taken from a mesh of 729 wavevectors, and the tunnelling between branches was added."], "known_error": "This method missed our pass mark against measurements at 300 K. For 11 impurities that give few free carriers, r²SCAN's added thermal resistivity is typically off by a factor of 1.6, either way, where the mark was 1.5. The worst three are off by 2.5 to 3, and the conductivity itself typically by 22%. Of 21 pairs of their samples that differ clearly, 15 are in the right order. A twelfth impurity gave no result. No oxide is in that check. The change in the force constants is cut off beyond the nearest atoms, in every method alike. Against r²SCAN's own forces for a frozen sound wave, on ten dopants, that put the bonds' part of the scattering off by about 10% in the middle of the acoustic band, and by a typical factor of 1.5 (2.7 at worst) at the lowest frequencies tested, either way. Against published calculations of 12 defects, r²SCAN's added resistivity is within 40% for nine. For three shallow dopants it's about two to four times smaller than theirs, which we haven't explained."}, "results": {"r²SCAN": {"mean_conductivity_at_300_K_W_per_m_K": {"pure": 24.6, "1e17 per cm³": 24.6, "1e18 per cm³": 24.6, "1e19 per cm³": 24.5, "1e20 per cm³": 23.5, "1e21 per cm³": 19.0}, "defects_per_cm3_that_lower_it_by": {"a tenth": 2.7e+20, "half": "over 1e21"}, "with_1e20_defects_per_cm3": {"fall_at_300_K_percent": 4.5, "added_thermal_resistivity_at_300_K_m_K_per_kW": 1.9, "conductivity_at_300_K_with_part_of_the_scattering_W_per_m_K": {"the change of mass alone": 24.6, "the change of the bonds alone": 23.6}, "other_conductivities_W_per_m_K": {"across c, at 300 K": {"pure": 27.8, "with_defects": 26.4}, "along c, at 300 K": {"pure": 18.2, "with_defects": 17.7}, "at 200 K": {"pure": 43.5, "with_defects": 40.4}, "at 400 K": {"pure": 17.2, "with_defects": 16.6}, "at 600 K": {"pure": 10.6, "with_defects": 10.4}, "with boundaries that limit free paths to 20 nm, at 300 K": {"pure": 5.76, "with_defects": 5.48}, "with boundaries that limit free paths to 100 nm, at 300 K": {"pure": 10.4, "with_defects": 9.73}, "with boundaries that limit free paths to 1000 nm, at 300 K": {"pure": 17.0, "with_defects": 15.9}}, "below_which_half_of_the_heat_is_carried_by_relaxation_times_at_300_K": {"frequency_THz": {"pure": 1.7}, "free_path_nm": {"pure": 180}}, "mean_scattering_rates_of_phonons_at_300_K_per_ns": {"0.5 THz": {"by_the_defects": 0.0037, "by_their_mass_alone": 0.00017, "by_their_bonds_alone": 0.0035, "in_the_pure_crystal": 1.8}, "1 THz": {"by_the_defects": 0.059, "by_their_mass_alone": 0.0028, "by_their_bonds_alone": 0.054, "in_the_pure_crystal": 8.0}, "1.5 THz": {"by_the_defects": 0.33, "by_their_mass_alone": 0.015, "by_their_bonds_alone": 0.29, "in_the_pure_crystal": 21}, "2 THz": {"by_the_defects": 1.1, "by_their_mass_alone": 0.044, "by_their_bonds_alone": 0.97, "in_the_pure_crystal": 37}, "3 THz": {"by_the_defects": 29, "by_their_mass_alone": 5.9, "by_their_bonds_alone": 28, "in_the_pure_crystal": 130}, "4 THz": {"by_the_defects": 30, "by_their_mass_alone": 1.2, "by_their_bonds_alone": 29, "in_the_pure_crystal": 170}}}, "lowest_resonance": {"frequency_THz": 4.0}, "the_guest's_neighbours": [{"to": "6 O", "distance_Å": 2.09, "stretching_constant_eV_per_Å2": 6.1}], "In's_neighbours_in_the_pure_crystal": [{"to": "6 O", "distance_Å": 2.19, "stretching_constant_eV_per_Å2": 4.3}], "principal_stiffnesses_against_moving_that_atom_alone_eV_per_Å2": {"Rh": [26.8, 30.6, 30.6], "In in the pure crystal": [10.3, 19.5, 19.5]}}, "HSE06": {"mean_conductivity_at_300_K_W_per_m_K": {"pure": 25.5, "1e17 per cm³": 25.5, "1e18 per cm³": 25.5, "1e19 per cm³": 25.4, "1e20 per cm³": 24.3, "1e21 per cm³": 19.5}, "defects_per_cm3_that_lower_it_by": {"a tenth": 2.6e+20, "half": "over 1e21"}, "with_1e20_defects_per_cm3": {"fall_at_300_K_percent": 4.6, "added_thermal_resistivity_at_300_K_m_K_per_kW": 1.9, "conductivity_at_300_K_with_part_of_the_scattering_W_per_m_K": {"the change of mass alone": 25.4, "the change of the bonds alone": 24.4}, "other_conductivities_W_per_m_K": {"across c, at 300 K": {"pure": 28.7, "with_defects": 27.2}, "along c, at 300 K": {"pure": 19.1, "with_defects": 18.5}, "at 200 K": {"pure": 44.8, "with_defects": 41.6}, "at 400 K": {"pure": 17.8, "with_defects": 17.2}, "at 600 K": {"pure": 11.0, "with_defects": 10.8}, "with boundaries that limit free paths to 20 nm, at 300 K": {"pure": 5.88, "with_defects": 5.59}, "with boundaries that limit free paths to 100 nm, at 300 K": {"pure": 10.7, "with_defects": 9.98}, "with boundaries that limit free paths to 1000 nm, at 300 K": {"pure": 17.4, "with_defects": 16.4}}, "below_which_half_of_the_heat_is_carried_by_relaxation_times_at_300_K": {"frequency_THz": {"pure": 1.7}, "free_path_nm": {"pure": 180}}, "mean_scattering_rates_of_phonons_at_300_K_per_ns": {"0.5 THz": {"by_the_defects": 0.0042, "by_their_mass_alone": 0.00016, "by_their_bonds_alone": 0.004, "in_the_pure_crystal": 1.7}, "1 THz": {"by_the_defects": 0.065, "by_their_mass_alone": 0.0026, "by_their_bonds_alone": 0.06, "in_the_pure_crystal": 8.2}, "1.5 THz": {"by_the_defects": 0.34, "by_their_mass_alone": 0.015, "by_their_bonds_alone": 0.31, "in_the_pure_crystal": 20}, "2 THz": {"by_the_defects": 1.0, "by_their_mass_alone": 0.044, "by_their_bonds_alone": 0.94, "in_the_pure_crystal": 35}, "3 THz": {"by_the_defects": 33, "by_their_mass_alone": 5.9, "by_their_bonds_alone": 32, "in_the_pure_crystal": 120}, "4 THz": {"by_the_defects": 27, "by_their_mass_alone": 1.1, "by_their_bonds_alone": 26, "in_the_pure_crystal": 170}}}, "lowest_resonance": {"frequency_THz": 4.1}, "the_guest's_neighbours": [{"to": "6 O", "distance_Å": 2.08, "stretching_constant_eV_per_Å2": 5.9}], "In's_neighbours_in_the_pure_crystal": [{"to": "6 O", "distance_Å": 2.19, "stretching_constant_eV_per_Å2": 4.1}], "principal_stiffnesses_against_moving_that_atom_alone_eV_per_Å2": {"Rh": [28.3, 31.8, 31.8], "In in the pure crystal": [10.3, 19.5, 19.5]}}, "PBEsol": {"mean_conductivity_at_300_K_W_per_m_K": {"pure": 23.3, "1e17 per cm³": 23.3, "1e18 per cm³": 23.3, "1e19 per cm³": 23.2, "1e20 per cm³": 22.1, "1e21 per cm³": 17.5}, "defects_per_cm3_that_lower_it_by": {"a tenth": 2.3e+20, "half": "over 1e21"}, "with_1e20_defects_per_cm3": {"fall_at_300_K_percent": 5.1, "added_thermal_resistivity_at_300_K_m_K_per_kW": 2.3, "conductivity_at_300_K_with_part_of_the_scattering_W_per_m_K": {"the change of mass alone": 23.3, "the change of the bonds alone": 22.2}, "other_conductivities_W_per_m_K": {"across c, at 300 K": {"pure": 26.2, "with_defects": 24.7}, "along c, at 300 K": {"pure": 17.5, "with_defects": 16.9}, "at 200 K": {"pure": 41.0, "with_defects": 37.7}, "at 400 K": {"pure": 16.3, "with_defects": 15.7}, "at 600 K": {"pure": 10.2, "with_defects": 9.94}, "with boundaries that limit free paths to 20 nm, at 300 K": {"pure": 5.48, "with_defects": 5.17}, "with boundaries that limit free paths to 100 nm, at 300 K": {"pure": 9.81, "with_defects": 9.12}, "with boundaries that limit free paths to 1000 nm, at 300 K": {"pure": 16.0, "with_defects": 15.0}}, "below_which_half_of_the_heat_is_carried_by_relaxation_times_at_300_K": {"frequency_THz": {"pure": 1.6}, "free_path_nm": {"pure": 190}}, "mean_scattering_rates_of_phonons_at_300_K_per_ns": {"0.5 THz": {"by_the_defects": 0.0059, "by_their_mass_alone": 0.00019, "by_their_bonds_alone": 0.0057, "in_the_pure_crystal": 1.9}, "1 THz": {"by_the_defects": 0.089, "by_their_mass_alone": 0.003, "by_their_bonds_alone": 0.084, "in_the_pure_crystal": 8.4}, "1.5 THz": {"by_the_defects": 0.49, "by_their_mass_alone": 0.017, "by_their_bonds_alone": 0.44, "in_the_pure_crystal": 22}, "2 THz": {"by_the_defects": 1.6, "by_their_mass_alone": 0.053, "by_their_bonds_alone": 1.5, "in_the_pure_crystal": 40}, "3 THz": {"by_the_defects": 19, "by_their_mass_alone": 4.6, "by_their_bonds_alone": 19, "in_the_pure_crystal": 120}, "4 THz": {"by_the_defects": 36, "by_their_mass_alone": 1.3, "by_their_bonds_alone": 35, "in_the_pure_crystal": 190}}}, "lowest_resonance": {"frequency_THz": 3.9}, "the_guest's_neighbours": [{"to": "6 O", "distance_Å": 2.07, "stretching_constant_eV_per_Å2": 6.4}], "In's_neighbours_in_the_pure_crystal": [{"to": "6 O", "distance_Å": 2.19, "stretching_constant_eV_per_Å2": 4.1}], "principal_stiffnesses_against_moving_that_atom_alone_eV_per_Å2": {"Rh": [28.1, 32.2, 32.2], "In in the pure crystal": [9.7, 18.4, 18.4]}}}, "agreement": "At 300 K, 1e20 of these defects per cm³ lower the mean conductivity by 4.5% in r²SCAN, 4.6% in HSE06 and 5.1% in PBEsol. So the methods roughly agree on the added resistivity, whose largest value is 1.24 times the smallest. Beside that of the In that it replaces, the guest's mean stiffness is 79% higher in r²SCAN, 86% higher in HSE06 and 99% higher in PBEsol. In every method the change of the bonds alone scatters more than that of mass. The lowest resonance is at 4.0 THz in r²SCAN, 4.1 THz in HSE06 and 3.9 THz in PBEsol.", "structure": {"host": {"cell_in_Å": {"r²SCAN": {"a": 3.317, "c": 25.809}, "HSE06": {"a": 3.313, "c": 25.837}, "PBEsol": {"a": 3.317, "c": 25.791}}, "sites_in_r²SCAN": [["Zn", "3a", 0.0, 0.0, -0.0004], ["In", "3a", 0.0, 0.0, 0.2153], ["Ga", "3a", 0.0, 0.0, 0.4313], ["O", "3a", 0.0, 0.0, 0.0973], ["O", "3a", 0.0, 0.0, 0.3548], ["O", "3a", 0.0, 0.0, 0.507], ["O", "3a", 0.0, 0.0, 0.9232]], "starting_structure": "a calculated one from the Materials Project"}, "the_guest's_place_in_r²SCAN_as_fractions_of_the_cell": [0.0, 0.0, 0.215], "nearby_atoms_in_r²SCAN_in_Å_from_the_guest_with_x_along_a_and_y_in_the_plane_of_a_and_b": [["Rh", 0.0, 0.0, 0.0], ["O", -1.56, -0.9, -1.04], ["O", 0.0, 1.81, -1.04], ["O", 1.56, -0.9, -1.04], ["O", -1.57, 0.91, 1.03], ["O", 0.0, -1.81, 1.03], ["O", 1.57, 0.91, 1.03], ["O", 0.0, 0.0, -3.12], ["In", 1.64, -2.85, 0.0], ["In", 1.64, 2.85, 0.0], ["In", -1.64, 2.85, 0.0], ["In", 3.29, 0.0, 0.0], ["In", -3.29, 0.0, 0.0], ["In", -1.64, -2.85, 0.0]]}, "notes": {"on all the methods": ["These values are for this defect alone, spread at random, with no clusters or precipitates. The higher concentrations may be far more than the crystal can dissolve.", "Spin–orbit coupling is left out.", "In r²SCAN, the added resistivity at 1e20 per cm³ changes by 0.16% without the finest mesh of wavevectors, by relaxation times, and by 13% if the second neighbours' own force constants come from the strain alone.", "The real material's atoms are disordered, which scatters phonons strongly. This ordered model conducts much better, so a defect lowers its conductivity by a larger share.", "The pure crystal's own force constants and scattering rates were calculated once beforehand, in 1,491 core-hours, which the runs below leave out."]}, "run_times": ["r²SCAN relaxation in VASP (63 atoms): 551 s on 16 vCPUs (Intel Xeon).", "r²SCAN force constants in VASP (63 atoms): 4,214 s on 16 vCPUs (Intel Xeon).", "the change in the force constants, and the supercell's stability, 4 runs: 2 s each on 4 vCPUs (AMD EPYC, Intel Xeon).", "r²SCAN relaxation in VASP (175 atoms): 2,220 s on 32 vCPUs (AMD EPYC).", "r²SCAN force constants in VASP, 3 runs (175 atoms): 1,920 to 3,861 s each on 32 vCPUs (AMD EPYC, Intel Xeon).", "the T-matrix, and the Boltzmann equation in phono3py, 3 runs: 191 to 271 s each on 16 vCPUs (AMD EPYC, Intel Xeon).", "the scattering's phase shifts, for any resonances, 3 runs: 82 to 98 s each on 16 vCPUs (AMD EPYC, Intel Xeon).", "HSE06 relaxation in VASP (63 atoms): 1,459 s on 16 vCPUs (AMD EPYC).", "HSE06 force constants in VASP, 3 runs (63 atoms): 1,740 to 3,325 s each on 16 vCPUs (AMD EPYC, Intel Xeon).", "PBEsol relaxation in VASP (63 atoms): 250 s on 16 vCPUs (AMD EPYC).", "PBEsol force constants in VASP (63 atoms): 934 s on 16 vCPUs (AMD EPYC)."]}